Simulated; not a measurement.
{"formula": "Mg3CrPt12", "space_group": "P4/mmm", "property": "Bader charges", "method": {"name": "r²SCAN, with Bader's analysis of the density", "program": "our DFT code", "known_error": "In our tests on over 100 crystals, our DFT code's and VASP's mean charges of an element differed by 0.01 e in the median, and by about 0.3 e at most, in perchlorates, where our DFT code's match a calculation with all the electrons."}, "notes": ["Sites are numbered by element in the order of the structure's list, and are given only where an element's atoms differ by 0.05 e or more.", "A Bader charge is not an oxidation state: in a salt it's usually smaller, and in an alloy it also counts how the atoms share the space.", "Our own script averages the atoms' charges, and gives any maximum of the density on a bond between two like atoms of a non-metal or metalloid to those atoms.", "Electrons between the atoms, as in an electride, count as an atom's unless the density has a maximum there.", "The values leave out spin–orbit coupling.", "The remaining notes are on the crystal's structure and ground state.", "r²SCAN can give a metal moments that are too large, or that the real one lacks, and can choose the wrong order."], "caution": "The crystal's structure or ground state is in some doubt; see the notes after the results.", "values": {"mean_charges_e": {"Mg": 1.66, "Cr": 1.21, "Pt": -0.52}, "charges_of_unlike_sites_e": {"Pt1": -0.55, "Pt2": -0.37, "Pt3": -0.57, "Pt4": -0.56, "Pt5": -0.48}, "mean_basin_volumes_Å3": {"Mg": 4.9, "Cr": 9.3, "Pt": 18.1}}, "structure": {"cell": {"a": 3.925, "c": 15.649}, "sites": [["Mg", "1a", 0, 0, 0], ["Mg", "2g", 0, 0, 0.2498], ["Cr", "1b", 0, 0, 0.5], ["Pt", "1c", 0.5, 0.5, 0], ["Pt", "1d", 0.5, 0.5, 0.5], ["Pt", "2h", 0.5, 0.5, 0.2516], ["Pt", "4i", 0, 0.5, 0.1254], ["Pt", "4i", 0, 0.5, 0.3779]], "relaxed_in": "r²SCAN", "starting_structure": "a calculated one from the Alexandria database"}, "ground_state": {"method": "r²SCAN", "program": "our DFT code", "energy_above_hull_meV_per_atom": 0, "magnetic_order": "antiferromagnetic"}, "notes_on_the_results": {"notes": ["The remaining notes are on the crystal's structure and ground state.", "A non-collinear magnetic order, of which none was calculated, is likely to be lower."]}, "run_times": {"this_property": ["Our DFT code, r²SCAN single point with Bader charges (32 atoms, 864 k-points, spin-polarised): 3.9 min on 32 vCPUs (AMD EPYC)."]}}